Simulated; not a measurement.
{"formula": "Ce2O3", "space_group": "P-3m1", "property": "a magnetic insulator's quasiparticle gap, and each spin's band edges", "method": {"name": "spin-polarised G₀W₀, starting from the crystal as relaxed in r²SCAN+U (U = 1 eV on Ce)", "program": "VASP 6.6.1; our DFT code", "settings": {"start": "r²SCAN+U"}, "as_run": ["G₀W₀ from r²SCAN+U, by VASP, on its structure and magnetic order from r²SCAN+U, with the screening's full dependence on frequency and without spin–orbit coupling or phonons. The start has a U of 1 eV on Ce, on which the result depends. G₀W₀'s self-energy takes that term's place."], "by_quantity": ["band gap, least direct gap: G₀W₀ from r²SCAN+U"], "in_general": "One step of many-body perturbation theory corrects each spin's band edges, in the ground state's magnetic order. Multiplets and phonons are left out, as is spin–orbit coupling unless named. Against 15 magnets' measured, mostly optical gaps, G₀W₀ from r²SCAN missed by 0.35 eV on average. From HSE06 it was near for Mn²⁺, and otherwise 0.8–1.8 eV too wide. In one more, nearly gapless in r²SCAN, both were far too narrow. VASP calculates every self-energy. Our own scripts extrapolate its results in mesh and basis, carry the basis's effect from state to state by a fit, interpolate between k-points, and add spin–orbit shifts from r²SCAN+U, or else PBEsol+U.", "caveats": ["In tests on several magnets, a second GW code with other pseudopotentials gave gaps up to 0.6 eV wider or narrower, which the stated numerical error doesn't cover.", "A structure of 1926 has it in P321. This is the accepted one, in P-3m1."]}, "notes": ["G₀W₀ from r²SCAN+U, by VASP, on its structure and magnetic order from r²SCAN+U, with the screening's full dependence on frequency and without spin–orbit coupling or phonons. The start has a U of 1 eV on Ce, on which the result depends. G₀W₀'s self-energy takes that term's place."], "caution": "Some of these results are doubtful; see the notes after them.", "structure": {"cell": {"a": 3.877, "c": 6.091}, "sites": [["Ce", "2d", "1/3", "2/3", 0.2458], ["O", "1a", 0, 0, 0], ["O", "2d", "1/3", "2/3", 0.6457]], "relaxed_in": "r²SCAN+U (U = 1 eV on Ce)", "starting_structure": "a calculated one from the Materials Project"}, "values": {"band_gap_by_G₀W₀_from_r²SCAN+U_in_eV": 1.99, "least_direct_gap_within_one_spin_by_G₀W₀_from_r²SCAN+U_in_eV": 1.99, "splitting_of_the_conduction_edge_between_the_spins_by_G₀W₀_from_r²SCAN+U_in_eV": 0, "splitting_of_the_valence_edge_between_the_spins_by_G₀W₀_from_r²SCAN+U_in_eV": 0, "edges_in_opposite_spins_by_G₀W₀_from_r²SCAN+U": false, "band_gap_of_the_r²SCAN+U_run_from_which_G₀W₀_starts_in_eV": 1.22, "margin_from_the_conduction_edge_up_to_the_lowest_empty_d_level_by_G₀W₀_from_r²SCAN+U_in_eV": 1.9, "band_gap_by_G₀W₀_from_r²SCAN+U_with_spin–orbit_coupling_in_eV": null, "splitting_of_the_conduction_edge_between_the_spins_by_G₀W₀_from_r²SCAN+U_with_spin–orbit_coupling_in_eV": null, "margin_from_the_conduction_edge_up_to_the_lowest_empty_d_level_by_G₀W₀_from_r²SCAN+U_with_spin–orbit_coupling_in_eV": null}, "notes_on_the_results": {"notes": ["Band gap by G₀W₀: 1.99 eV, direct, at K. Other k-points, in another valley or along a flat band, lie so near an edge in energy that whether the gap is direct is too close to tell.", "By their charge within the atoms' spheres, the states at the top are 96% Ce f, and those at the bottom 29% Ce f and 23% Ce d. At the k-points that were calculated, the lowest empty level with 35% or more of its charge in d orbitals lies 1.90 eV above the bottom. It has 56% in them, with most on Ce. In r²SCAN+U that margin is 2.35 eV. In these runs r²SCAN+U's own gap is 1.22 eV. The electrons' permittivity ε∞, in the RPA on r²SCAN+U's orbitals, is 4.8 on the finest mesh. The quasiparticles' weights Z are 0.64 at the top and 0.76 at the bottom.", "Convergence: meshes of 18 and 32 k-points, with the screening and the empty bands cut off at 100 eV, put the two edge states 2.07 eV apart. Extrapolating the mesh changes that by 0.00 eV, and extrapolating the basis by −0.07 eV. These steps are numerical, and only their sum is G₀W₀'s gap. The basis's effect was found on a coarse mesh, with cutoffs of up to 400 eV, and carried to these states by a fit on their orbitals. The gap's numerical error is about ±0.11 eV, mostly from the basis.", "Spin–orbit coupling isn't added, since that is set up here only for d shells.", "Spin–orbit coupling on Ce could move the gap by tenths of an eV or more, either way. In our one test against measurement with Ce³⁺, G₀W₀ from r²SCAN gave Ce₂O₃ a gap of 1.6 eV, and G₀W₀ from HSE06 one of 2.6, where its optical gap is 2.4 (as listed by Petit et al., 2005, arXiv:cond-mat/0503667)."], "on_the_method": {"caveats": ["The gap's numerical error is about ±0.11 eV, mostly from the basis.", "Spin–orbit coupling on Ce could move the gap by tenths of an eV or more, either way. In our one test against measurement with Ce³⁺, G₀W₀ from r²SCAN gave Ce₂O₃ a gap of 1.6 eV, and G₀W₀ from HSE06 one of 2.6, where its optical gap is 2.4 (as listed by Petit et al., 2005, arXiv:cond-mat/0503667)."], "uncertainty_of_the_calculation": {"band gap": "0.11 eV"}}}, "run_times": {"this_calculation": ["Our DFT code, r²SCAN+U single point with band energies (5 atoms, 576 k-points, bands at 7 k-points, spin-polarised): 19 s on 4 vCPUs (AMD EPYC)."]}}